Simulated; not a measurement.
{"material": "amorphous Zn₆₅Mg₂₁Ga₇W₇ oxide", "nominal_atomic_percent": {"Ga": 3.22, "Mg": 9.66, "O": 54.02, "W": 3.22, "Zn": 29.89}, "how_its_cells_were_made": "The learned potential PET-MAD-S 1.6 cooled 6 melts of about 100 atoms (starting temperature 2300 to 2800 K) at 52 to 61 K/ps, with its pressure corrected to DFT's, to 45% of their starting temperature, and then to 300 K in a few ps. VASP, in r²SCAN+rVV10 without spin, then relaxed each glass's atoms and volume at 0 K. Springs kept the hot anions from pairing. So fast a quench leaves more disorder than a real glass has, and the composition may really crystallise or unmix.", "cells": 6, "density": {"method": "The volume that VASP's r²SCAN+rVV10 gave after the learned potential's quench.", "known_error": "It was 4% from the measured density (root mean square) in 45 oxide glasses and dense films.", "g_per_cm3": 5.34}, "thermal_conductivity": {"method": "Calculated by the harmonic theory of Allen and Feldman, in r²SCAN+rVV10 without spin, by our plane-wave PAW DFT code. That relaxed each cell's atoms again at its volume, to 0.003 eV/Å, and found its force constants by perturbation theory, at 500 eV and Γ. They were interpolated to 4×4×4 wavevectors, with the long-ranged forces of the Born charges. A mode's diffusivity sums its couplings to the others by the heat flux, and we gave that sum's delta function a Gaussian's standard deviation of 1 to 1.1 meV, which is four spacings of the lower half of the modes. The modes have Bose–Einstein statistics, and the structure is frozen at every temperature. Anharmonicity, the long free paths of sound waves, any electrons' heat and a film's interfaces are left out.", "known_error": "It usually reads low, and it failed its check on films. For about 55 bulk oxide glasses at room temperature, it gave a median 0.8 of the measured value, and 0.65 to 1.1 for eight in ten. About a quarter of those were measured as diffusivities, which we multiplied by our own heat capacities. For 19 oxide and nitride films the median was 0.8 too, but that range was 0.5 to 1.6, and it predicted the changes between one laboratory's films no better than assuming none. In–Zn and In–Ga–Zn oxides read 0.45 to 0.75, and no oxide of Hf or Zr could be checked. Other temperatures are nearly unchecked, and the cold values can be much lower still, as Si₃N₄'s was at 100 K.", "numerical_tests": "In tests on three to fourteen oxide cells each, other k-points, a higher cutoff or HSE06 moved the value at 300 K by under 2%. Twice the atoms moved Al₂O₃'s by 2%, and SiO₂'s by −1 ± 8%. VASP's force constants, with our own sum, agreed within 3% in two cells.", "cautions": ["Some of these results are doubtful; see the notes after them."], "at_300_k_w_per_m_k": 0.761, "its_standard_error_over_the_cells": 0.01, "by_cell_at_300_k_w_per_m_k": {"1": 0.766, "2": 0.732, "3": 0.713, "4": 0.813, "5": 0.757, "6": 0.784}, "thermal_diffusivity_at_300_k_mm2_per_s": 0.283, "by_temperature_w_per_m_k": {"100 K": 0.431, "150 K": 0.566, "200 K": 0.656, "250 K": 0.718, "300 K": 0.761, "400 K": 0.812, "500 K": 0.84, "600 K": 0.857}, "notes_on_the_results": {"cautions": ["In cell 6, the Bragg reflections are near or over our limit for a glass, so there may be some crystalline order."]}}, "minimum_thermal_conductivity": {"method": "Cahill and Pohl's formula, for comparison, with the speeds of sound from Voigt's averages of VASP's r²SCAN+rVV10 elastic constants. For those a learned potential proposed how the ions follow a strain.", "known_error": "For about 75 oxides and nitrides, the value at 300 K was a median 1.0 times the measured one, and 0.7 to 1.6 for eight in ten. Such cells' Young's moduli average about a fifth under the measured ones, so the speeds are probably a tenth low.", "longitudinal_and_transverse_speeds_km_per_s": [5.25, 2.58], "at_300_k_w_per_m_k": 0.98, "at_high_temperature_w_per_m_k": 1.1}, "thermodynamics": {"method": "Our harmonic sums over the same r²SCAN+rVV10 modes of our DFT code, at constant volume.", "known_error": "They weren't checked against measurements. They leave out anharmonicity, expansion, the glass transition and the configurational entropy.", "heat_capacity_j_per_g_k": {"100 K": 0.225, "150 K": 0.327, "200 K": 0.405, "250 K": 0.462, "300 K": 0.503, "400 K": 0.554, "500 K": 0.583, "600 K": 0.601}, "vibrational_entropy_at_300_k_j_per_k_and_mole_of_atoms": 21.6, "zero_point_energy_mev_per_atom": 63.5}, "vibrations": {"method": "Our sums over the same harmonic r²SCAN+rVV10 modes and Allen–Feldman diffusivities of our DFT code, with the cells pooled. A participation ratio is 1 where all atoms share a mode's energy equally.", "known_error": "They weren't checked against measurements. In four cells of various glasses, VASP's wavenumbers agreed within about 5 cm⁻¹ (root mean square). So small a cell describes the lowest band poorly, and overstates a localised mode's participation ratio.", "columns": ["per cent of the modes", "their mean diffusivity in mm²/s", "per cent of the conductivity at 300 K", "their mean participation ratio at Γ", "per cent of the infrared intensity at Γ, by the Born charges of every cell"], "by_wavenumber_per_cm": {"0 to 50": [1.7, 0.822, 6.3, 0.17, 0.2], "50 to 100": [9.4, 0.416, 17.6, 0.27, 1.1], "100 to 150": [12.4, 0.364, 19.9, 0.32, 2.0], "150 to 200": [9.6, 0.326, 13.4, 0.37, 2.7], "200 to 250": [7.6, 0.287, 9.0, 0.39, 4.0], "250 to 300": [6.9, 0.23, 6.2, 0.35, 5.7], "300 to 350": [7.1, 0.199, 5.3, 0.31, 9.5], "350 to 400": [7.1, 0.202, 5.0, 0.3, 12.8], "400 to 450": [6.6, 0.206, 4.4, 0.26, 13.7], "450 to 500": [6.7, 0.192, 3.8, 0.25, 13.9], "500 to 550": [6.3, 0.186, 3.2, 0.22, 8.7], "550 to 600": [6.3, 0.183, 2.9, 0.21, 6.9], "600 to 650": [4.2, 0.148, 1.4, 0.15, 4.5], "650 to 700": [3.2, 0.131, 0.9, 0.1, 4.1], "700 to 750": [1.9, 0.126, 0.4, 0.07, 3.3], "750 to 800": [1.0, 0.127, 0.2, 0.06, 3.2], "800 to 850": [0.8, 0.05, 0.1, 0.04, 1.6], "850 to 900": [0.4, 0.026, 0.0, 0.04, 0.7], "900 to 950": [0.4, 0.018, 0.0, 0.03, 1.0], "950 to 1000": [0.3, 0.004, 0.0, 0.03, 0.2]}}, "dielectric_response": {"method": "Perturbation theory in r²SCAN+rVV10 by our DFT code, on a shifted 2×2×2 mesh, with the ions' part from the harmonic modes at Γ. One soft mode can dominate that part in a cell, so these are medians over every cell.", "known_error": "These weren't themselves checked against measurements. In 356 oxide cells both constants were a median 2% above those of a method in VASP, whose static constant erred by about 25% against measured oxides. That one was 1.6 to 1.8 times too high for five of nine films with much La or Zr, and only 0.4 to 0.6 of the four highest measured constants, those of Nb₂O₅, SrTa₂O₆, LaLuO₃ and a bismuth borate.", "electronic_dielectric_constant": 3.9, "static_dielectric_constant": 12.9, "mean_born_charges_e": {"Ga": 2.81, "Mg": 2.06, "O": -2.01, "W": 5.42, "Zn": 2.09}}, "run_times": ["r²SCAN+rVV10 relaxation, perturbation theory with a field and Allen–Feldman sums in our DFT code, 6 runs (97 to 104 atoms): 531 to 704 s each on 16 vCPUs (AMD EPYC)."]}